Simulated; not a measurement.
{"material": "amorphous Ti₀.₉La₀.₁O₁.₉₅ on GaN", "family": "amorphous insulators on GaN and silicon carbide", "design": {"channel": "GaN", "host": "Ti", "guest": "La", "share": 0.1, "nitrogen": 0}, "what": "one periodic stack of amorphous Ti₀.₉La₀.₁O₁.₉₅ and GaN(0001), with two interfaces", "formula": "Ga120La4Ti33H18N120O81", "method": "Quenched from the melt with the learned potential PET-MAD, and partly relaxed in r²SCAN with the channel's inner planes held. The barriers use this stack's line-up, HSE06 edges for the channel, and dielectric-dependent PBE0 edges for the vibrating glass. The channel is two mirrored halves, whose backs are capped with hydrogen and face each other across a gap.", "check_against_measurements": {"summary": "Barriers for holes were compared with 18 photoemission values from three groups, mostly of simple oxides on GaN. A change of insulator within one group's values was 0.63 eV off, against 1.03 eV for predicting no change, but among the metal oxides alone it was hardly better than predicting no change. Barriers for electrons failed the same check (1.6 eV off, no better than no change), and oxynitrides, the interface's own dipole and the other properties are unchecked.", "properties": {"barrier for holes": {"bar": "missed, with an error in a change of 0.63 eV, where 0.5 was allowed and predicting no change gives 1.03", "least_change_taken_as_resolved": "0.65 eV"}}, "failed": {"barrier for electrons": "an error in a change of 1.63 eV, against a bar of 0.50 and 1.60 for predicting no change"}}, "known_limit": "Against 12 measured cases on GaN and SiC, ten of this method's conduction edges were within about 0.8 eV, as often high as low. MgO's was about 3 eV too low, and that of an oxide of Al and Ti 1.5 eV too high. So a change in the barrier for electrons between insulators was no better than predicting none.", "caveats": ["By our own rule, a cell is partly crystallised if its cations' strongest Bragg peak is over half a perfect crystal's. Glassy ones have 0.15 to 0.4 of it, and some lie between.", "The hybrid's gaps of these glasses can miss those of real films by about 2 eV either way. Silica's is 9.9 eV against a measured 8.9 (Afanas'ev and Stesmans, 2000), and MgO's barriers on GaN are 2.3 eV for holes and 0.1 for electrons, against a measured 1.2 and 2.8 (Supardan and colleagues, 2019)."], "against_photoemission": "This very pair wasn't compared. In the check's TiO₂ on GaN, the insulator's conduction edge over the channel's valence edge is 0.53 eV above one group's measured value, and the barrier for holes is 0.34 eV above one group's measured value. This design may miss by another amount.", "quench_ps": 13.8, "partly_crystallised": false, "strongest_bragg_peak_of_the_cations": 0.313, "barriers_ev": {"electrons": 0.341, "holes": 1.253}, "r2scan_gap_at_one_k_point_ev": 2.091, "largest_force_left_ev_angstrom": 0.073, "structure_from_learned_potential": {"lattice_angstrom": [[9.567, 5.524, 0.0], [-9.567, 5.524, 0.0], [0.0, 0.0, 45.517]], "sites_fractional": [["Ga", 0.9996, 0.4986, 0.6165], ["Ga", 0.1637, 0.8297, 0.6165], ["Ga", 0.9995, 0.9993, 0.6154], ["Ga", 0.1666, 0.3354, 0.6165], ["Ga", 0.3302, 0.6638, 0.617], ["Ga", 0.3302, 0.1665, 0.6148], ["Ga", 0.4991, 0.4998, 0.6152], ["Ga", 0.6612, 0.8324, 0.6174], ["Ga", 0.4982, 0.9982, 0.6171], ["Ga", 0.6633, 0.3309, 0.6173], ["Ga", 0.834, 0.6684, 0.6152], ["Ga", 0.834, 0.1683, 0.6158], ["N", 0.1657, 0.6646, 0.6021], ["N", 0.3309, 0.998, 0.6026], ["N", 0.1648, 0.1686, 0.602], ["N", 0.3322, 0.5004, 0.602], ["N", 0.4942, 0.8314, 0.6024], ["N", 0.4992, 0.3338, 0.6018], ["N", 0.6652, 0.6681, 0.6026], ["N", 0.8304, 0.9981, 0.6032], ["N", 0.6649, 0.1649, 0.6026], ["N", 0.8309, 0.4973, 0.6034], ["N", 0.0013, 0.8347, 0.6011], ["N", 0.0012, 0.3341, 0.6015], ["Ga", 0.1669, 0.6664, 0.5595], ["Ga", 0.333, 0.9991, 0.5596], ["Ga", 0.1664, 0.1673, 0.5592], ["Ga", 0.3328, 0.5002, 0.5594], ["Ga", 0.4989, 0.833, 0.5597], ["Ga", 0.5003, 0.3335, 0.5592], ["Ga", 0.6665, 0.6673, 0.5595], ["Ga", 0.8327, 0.9995, 0.5598], ["Ga", 0.6662, 0.1663, 0.5597], ["Ga", 0.8331, 0.4992, 0.5599], ["Ga", 0.0008, 0.8338, 0.559], ["Ga", 0.0006, 0.3337, 0.5592], ["N", 0.0, 0.5, 0.5453], ["N", 0.1667, 0.8333, 0.5453], ["N", 0.0, 0.0, 0.5453], ["N", 0.1667, 0.3333, 0.5453], ["N", 0.3333, 0.6667, 0.5453], ["N", 0.3333, 0.1667, 0.5453], ["N", 0.5, 0.5, 0.5453], ["N", 0.6667, 0.8333, 0.5453], ["N", 0.5, 0.0, 0.5453], ["N", 0.6667, 0.3333, 0.5453], ["N", 0.8333, 0.6667, 0.5453], ["N", 0.8333, 0.1667, 0.5453], ["Ga", 0.0, 0.5, 0.5023], ["Ga", 0.1667, 0.8333, 0.5023], ["Ga", 0.0, 0.0, 0.5023], ["Ga", 0.1667, 0.3333, 0.5023], ["Ga", 0.3333, 0.6667, 0.5023], ["Ga", 0.3333, 0.1667, 0.5023], ["Ga", 0.5, 0.5, 0.5023], ["Ga", 0.6667, 0.8333, 0.5023], ["Ga", 0.5, 0.0, 0.5023], ["Ga", 0.6667, 0.3333, 0.5023], ["Ga", 0.8333, 0.6667, 0.5023], ["Ga", 0.8333, 0.1667, 0.5023], ["N", 0.1667, 0.6667, 0.4882], ["N", 0.3333, 1.0, 0.4882], ["N", 0.1667, 0.1667, 0.4882], ["N", 0.3333, 0.5, 0.4882], ["N", 0.5, 0.8333, 0.4882], ["N", 0.5, 0.3333, 0.4882], ["N", 0.6667, 0.6667, 0.4882], ["N", 0.8333, 1.0, 0.4882], ["N", 0.6667, 0.1667, 0.4882], ["N", 0.8333, 0.5, 0.4882], ["N", 0.0, 0.8333, 0.4882], ["N", 1.0, 0.3333, 0.4882], ["Ga", 0.1667, 0.6667, 0.4452], ["Ga", 0.3333, 1.0, 0.4452], ["Ga", 0.1667, 0.1667, 0.4452], ["Ga", 0.3333, 0.5, 0.4452], ["Ga", 0.5, 0.8333, 0.4452], ["Ga", 0.5, 0.3333, 0.4452], ["Ga", 0.6667, 0.6667, 0.4452], ["Ga", 0.8333, 1.0, 0.4452], ["Ga", 0.6667, 0.1667, 0.4452], ["Ga", 0.8333, 0.5, 0.4452], ["Ga", 0.0, 0.8333, 0.4452], ["Ga", 1.0, 0.3333, 0.4452], ["N", 0.0, 0.5, 0.4312], ["N", 0.1667, 0.8333, 0.4312], ["N", 0.0, 0.0, 0.4312], ["N", 0.1667, 0.3333, 0.4312], ["N", 0.3333, 0.6667, 0.4312], ["N", 0.3333, 0.1667, 0.4312], ["N", 0.5, 0.5, 0.4312], ["N", 0.6667, 0.8333, 0.4312], ["N", 0.5, 0.0, 0.4312], ["N", 0.6667, 0.3333, 0.4312], ["N", 0.8333, 0.6667, 0.4312], ["N", 0.8333, 0.1667, 0.4312], ["Ga", 0.0, 0.5, 0.3882], ["Ga", 0.1667, 0.8333, 0.3882], ["Ga", 0.0, 0.0, 0.3882], ["Ga", 0.1667, 0.3333, 0.3882], ["Ga", 0.3333, 0.6667, 0.3882], ["Ga", 0.3333, 0.1667, 0.3882], ["Ga", 0.5, 0.5, 0.3882], ["Ga", 0.6667, 0.8333, 0.3882], ["Ga", 0.5, 0.0, 0.3882], ["Ga", 0.6667, 0.3333, 0.3882], ["Ga", 0.8333, 0.6667, 0.3882], ["Ga", 0.8333, 0.1667, 0.3882], ["N", 0.1667, 0.6667, 0.3741], ["N", 0.3333, 1.0, 0.3741], ["N", 0.1667, 0.1667, 0.3741], ["N", 0.3333, 0.5, 0.3741], ["N", 0.5, 0.8333, 0.3741], ["N", 0.5, 0.3333, 0.3741], ["N", 0.6667, 0.6667, 0.3741], ["N", 0.8333, 1.0, 0.3741], ["N", 0.6667, 0.1667, 0.3741], ["N", 0.8333, 0.5, 0.3741], ["N", 0.0, 0.8333, 0.3741], ["N", 1.0, 0.3333, 0.3741], ["H", 0.3333, 1.0, 0.3517], ["H", 0.1667, 0.1667, 0.3517], ["H", 0.3333, 0.5, 0.3517], ["H", 0.5, 0.8333, 0.3517], ["H", 0.6667, 0.6667, 0.3517], ["H", 0.6667, 0.1667, 0.3517], ["H", 0.8333, 0.5, 0.3517], ["H", 0.0, 0.8333, 0.3517], ["H", 1.0, 0.3333, 0.3517], ["Ga", 0.9992, 0.501, 0.0022], ["Ga", 0.17, 0.8376, 0.9992], ["Ga", 0.0038, 0.0012, 0.9999], ["Ga", 0.1678, 0.338, 0.9993], ["Ga", 0.3325, 0.6682, 0.0002], ["Ga", 0.3367, 0.1692, 0.9998], ["Ga", 0.5027, 0.5007, 0.9993], ["Ga", 0.664, 0.8292, 0.0009], ["Ga", 0.4999, 0.9968, 0.9997], ["Ga", 0.6682, 0.3319, 0.0001], ["Ga", 0.8373, 0.6703, 0.9992], ["Ga", 0.8381, 0.1653, 0.9998], ["N", 0.1664, 0.6703, 0.0144], ["N", 0.3365, 0.0031, 0.0141], ["N", 0.1697, 0.172, 0.0137], ["N", 0.335, 0.5018, 0.0134], ["N", 0.4987, 0.8313, 0.015], ["N", 0.5028, 0.3347, 0.0139], ["N", 0.6692, 0.6644, 0.0141], ["N", 0.8332, 0.9952, 0.0138], ["N", 0.6692, 0.1637, 0.013], ["N", 0.8324, 0.5015, 0.0139], ["N", 0.0038, 0.8357, 0.0139], ["N", 0.0014, 0.3345, 0.0147], ["Ga", 0.1671, 0.6679, 0.0571], ["Ga", 0.3338, 0.0004, 0.0568], ["Ga", 0.1673, 0.1677, 0.0567], ["Ga", 0.3336, 0.5002, 0.0566], ["Ga", 0.4997, 0.833, 0.0573], ["Ga", 0.5003, 0.3336, 0.0567], ["Ga", 0.6671, 0.666, 0.0568], ["Ga", 0.8334, 0.9991, 0.0568], ["Ga", 0.667, 0.1659, 0.0565], ["Ga", 0.8329, 0.5005, 0.0569], ["Ga", 0.0007, 0.8337, 0.0567], ["Ga", 0.0005, 0.3331, 0.0572], ["N", 0.0, 0.5, 0.0711], ["N", 0.1667, 0.8333, 0.0711], ["N", 0.0, 0.0, 0.0711], ["N", 0.1667, 0.3333, 0.0711], ["N", 0.3333, 0.6667, 0.0711], ["N", 0.3333, 0.1667, 0.0711], ["N", 0.5, 0.5, 0.0711], ["N", 0.6667, 0.8333, 0.0711], ["N", 0.5, 0.0, 0.0711], ["N", 0.6667, 0.3333, 0.0711], ["N", 0.8333, 0.6667, 0.0711], ["N", 0.8333, 0.1667, 0.0711], ["Ga", 0.0, 0.5, 0.1141], ["Ga", 0.1667, 0.8333, 0.1141], ["Ga", 0.0, 0.0, 0.1141], ["Ga", 0.1667, 0.3333, 0.1141], ["Ga", 0.3333, 0.6667, 0.1141], ["Ga", 0.3333, 0.1667, 0.1141], ["Ga", 0.5, 0.5, 0.1141], ["Ga", 0.6667, 0.8333, 0.1141], ["Ga", 0.5, 0.0, 0.1141], ["Ga", 0.6667, 0.3333, 0.1141], ["Ga", 0.8333, 0.6667, 0.1141], ["Ga", 0.8333, 0.1667, 0.1141], ["N", 0.1667, 0.6667, 0.1282], ["N", 0.3333, 1.0, 0.1282], ["N", 0.1667, 0.1667, 0.1282], ["N", 0.3333, 0.5, 0.1282], ["N", 0.5, 0.8333, 0.1282], ["N", 0.5, 0.3333, 0.1282], ["N", 0.6667, 0.6667, 0.1282], ["N", 0.8333, 1.0, 0.1282], ["N", 0.6667, 0.1667, 0.1282], ["N", 0.8333, 0.5, 0.1282], ["N", 0.0, 0.8333, 0.1282], ["N", 1.0, 0.3333, 0.1282], ["Ga", 0.1667, 0.6667, 0.1712], ["Ga", 0.3333, 1.0, 0.1712], ["Ga", 0.1667, 0.1667, 0.1712], ["Ga", 0.3333, 0.5, 0.1712], ["Ga", 0.5, 0.8333, 0.1712], ["Ga", 0.5, 0.3333, 0.1712], ["Ga", 0.6667, 0.6667, 0.1712], ["Ga", 0.8333, 1.0, 0.1712], ["Ga", 0.6667, 0.1667, 0.1712], ["Ga", 0.8333, 0.5, 0.1712], ["Ga", 0.0, 0.8333, 0.1712], ["Ga", 1.0, 0.3333, 0.1712], ["N", 0.0, 0.5, 0.1852], ["N", 0.1667, 0.8333, 0.1852], ["N", 0.0, 0.0, 0.1852], ["N", 0.1667, 0.3333, 0.1852], ["N", 0.3333, 0.6667, 0.1852], ["N", 0.3333, 0.1667, 0.1852], ["N", 0.5, 0.5, 0.1852], ["N", 0.6667, 0.8333, 0.1852], ["N", 0.5, 0.0, 0.1852], ["N", 0.6667, 0.3333, 0.1852], ["N", 0.8333, 0.6667, 0.1852], ["N", 0.8333, 0.1667, 0.1852], ["Ga", 0.0, 0.5, 0.2282], ["Ga", 0.1667, 0.8333, 0.2282], ["Ga", 0.0, 0.0, 0.2282], ["Ga", 0.1667, 0.3333, 0.2282], ["Ga", 0.3333, 0.6667, 0.2282], ["Ga", 0.3333, 0.1667, 0.2282], ["Ga", 0.5, 0.5, 0.2282], ["Ga", 0.6667, 0.8333, 0.2282], ["Ga", 0.5, 0.0, 0.2282], ["Ga", 0.6667, 0.3333, 0.2282], ["Ga", 0.8333, 0.6667, 0.2282], ["Ga", 0.8333, 0.1667, 0.2282], ["N", 0.1667, 0.6667, 0.2423], ["N", 0.3333, 1.0, 0.2423], ["N", 0.1667, 0.1667, 0.2423], ["N", 0.3333, 0.5, 0.2423], ["N", 0.5, 0.8333, 0.2423], ["N", 0.5, 0.3333, 0.2423], ["N", 0.6667, 0.6667, 0.2423], ["N", 0.8333, 1.0, 0.2423], ["N", 0.6667, 0.1667, 0.2423], ["N", 0.8333, 0.5, 0.2423], ["N", 0.0, 0.8333, 0.2423], ["N", 1.0, 0.3333, 0.2423], ["H", 0.3333, 1.0, 0.2647], ["H", 0.1667, 0.1667, 0.2647], ["H", 0.3333, 0.5, 0.2647], ["H", 0.5, 0.8333, 0.2647], ["H", 0.6667, 0.6667, 0.2647], ["H", 0.6667, 0.1667, 0.2647], ["H", 0.8333, 0.5, 0.2647], ["H", 0.0, 0.8333, 0.2647], ["H", 1.0, 0.3333, 0.2647], ["Ti", 0.8863, 0.2338, 0.8826], ["O", 0.4794, 0.6654, 0.7028], ["Ti", 0.5106, 0.836, 0.6852], ["O", 0.6683, 0.3531, 0.7826], ["O", 0.5247, 0.4204, 0.7442], ["O", 0.1128, 0.5056, 0.7074], ["Ti", 0.3639, 0.5007, 0.6811], ["Ti", 0.5415, 0.6675, 0.933], ["Ti", 0.9179, 0.2771, 0.8042], ["O", 0.01, 0.0497, 0.8587], ["O", 0.198, 0.9191, 0.8531], ["O", 0.5019, 0.5791, 0.8512], ["O", 0.8528, 0.7008, 0.6542], ["O", 0.6048, 0.6693, 0.778], ["O", 0.8385, 0.2902, 0.7105], ["O", 0.3382, 0.9833, 0.9126], ["Ti", 0.9201, 0.7543, 0.7995], ["O", 0.8196, 0.6212, 0.7629], ["O", 0.3176, 0.6462, 0.6593], ["O", 0.6204, 0.7828, 0.9622], ["O", 0.4675, 0.4457, 0.8038], ["O", 0.0683, 0.7252, 0.7087], ["O", 0.8795, 0.0676, 0.8082], ["O", 0.8629, 0.7007, 0.9591], ["O", 0.0358, 0.8995, 0.9095], ["O", 0.8918, 0.8295, 0.834], ["O", 0.4039, 0.1696, 0.7737], ["O", 0.0251, 0.0044, 0.6559], ["Ti", 0.8686, 0.7126, 0.9207], ["O", 0.4287, 0.1452, 0.7131], ["O", 0.875, 0.8052, 0.7066], ["Ti", 0.0307, 0.0959, 0.7725], ["O", 0.4597, 0.7687, 0.9136], ["Ti", 0.7625, 0.4091, 0.8255], ["O", 0.8713, 0.0513, 0.7469], ["Ti", 0.6878, 0.3492, 0.9224], ["Ti", 0.3779, 0.3391, 0.93], ["O", 0.5685, 0.3096, 0.843], ["Ti", 0.4778, 0.1583, 0.673], ["O", 0.1709, 0.6626, 0.9122], ["Ti", 0.2542, 0.0054, 0.7903], ["O", 0.8421, 0.5242, 0.9153], ["O", 0.3978, 0.9977, 0.8107], ["La", 0.7284, 0.8063, 0.7368], ["O", 0.7498, 0.059, 0.8628], ["La", 0.3169, 0.6011, 0.8757], ["O", 0.5196, 0.3319, 0.9097], ["O", 0.89, 0.1581, 0.9619], ["O", 0.6139, 0.0894, 0.7585], ["La", 0.5359, 0.079, 0.866], ["O", 0.2335, 0.9126, 0.7554], ["O", 0.6354, 0.8309, 0.8255], ["Ti", 0.3498, 0.8366, 0.9347], ["La", 0.9373, 0.4899, 0.7464], ["Ti", 0.3736, 0.252, 0.7356], ["O", 0.8812, 0.2723, 0.7644], ["Ti", 0.8069, 0.957, 0.839], ["O", 0.7121, 0.2024, 0.8174], ["Ti", 0.7677, 0.129, 0.7342], ["O", 0.9446, 0.6994, 0.8771], ["O", 0.1628, 0.3514, 0.9565], ["O", 0.2116, 0.1868, 0.917], ["O", 0.1299, 0.6325, 0.8527], ["O", 0.1953, 0.8681, 0.9585], ["Ti", 0.9854, 0.826, 0.6773], ["Ti", 0.5652, 0.1587, 0.7878], ["Ti", 0.5032, 0.6597, 0.8132], ["O", 0.3427, 0.1763, 0.9591], ["O", 0.6734, 0.3207, 0.9601], ["Ti", 0.0292, 0.1661, 0.9408], ["O", 0.1579, 0.004, 0.7001], ["O", 0.0457, 0.0262, 0.9598], ["O", 0.376, 0.4912, 0.9116], ["O", 0.1013, 0.7924, 0.803], ["O", 0.4793, 0.5038, 0.6556], ["Ti", 0.0379, 0.8916, 0.8669], ["O", 0.0009, 0.284, 0.846], ["O", 0.9339, 0.451, 0.8037], ["O", 0.0011, 0.4939, 0.9616], ["O", 0.3297, 0.1632, 0.6556], ["O", 0.3312, 0.8227, 0.7006], ["O", 0.6463, 0.9608, 0.7117], ["O", 0.024, 0.1896, 0.6991], ["O", 0.8664, 0.2095, 0.6549], ["Ti", 0.4648, 0.4016, 0.8412], ["O", 0.8557, 0.4185, 0.8605], ["Ti", 0.2539, 0.7903, 0.8333], ["O", 0.3482, 0.6743, 0.8156], ["Ti", 0.1335, 0.5117, 0.9392], ["O", 0.391, 0.8434, 0.8593], ["O", 0.9411, 0.143, 0.9051], ["Ti", 0.982, 0.3235, 0.6814], ["O", 0.7589, 0.5684, 0.8163], ["O", 0.4732, 0.948, 0.9605], ["O", 0.0299, 0.4142, 0.9015], ["O", 0.9393, 0.8921, 0.7744], ["O", 0.1822, 0.1609, 0.7497], ["Ti", 0.9918, 0.5615, 0.8835], ["Ti", 0.1496, 0.1604, 0.6821], ["O", 0.6203, 0.8424, 0.6562], ["Ti", 0.6349, 0.5093, 0.7767], ["O", 0.6244, 0.3031, 0.6571], ["Ti", 0.1603, 0.6518, 0.6812], ["O", 0.3172, 0.3266, 0.7029], ["O", 0.2945, 0.6543, 0.9597], ["O", 0.4906, 0.4937, 0.9585], ["O", 0.1774, 0.3404, 0.6582], ["O", 0.0893, 0.274, 0.7946], ["O", 0.1499, 0.0827, 0.8058], ["O", 0.1362, 0.7897, 0.6564], ["O", 0.4879, 0.0058, 0.6584], ["Ti", 0.108, 0.1994, 0.8335], ["O", 0.701, 0.6983, 0.9124], ["Ti", 0.2129, 0.0165, 0.9342], ["Ti", 0.2289, 0.8988, 0.7168], ["O", 0.7169, 0.2223, 0.901], ["O", 0.0237, 0.4956, 0.657], ["O", 0.279, 0.3044, 0.8501]]}, "structure_after_r2scan": {"lattice_angstrom": [[9.567, 5.524, 0.0], [-9.567, 5.524, 0.0], [0.0, 0.0, 45.517]], "sites_fractional": [["Ga", 0.999, 0.4973, 0.6164], ["Ga", 0.163, 0.8285, 0.6168], ["Ga", 0.9994, 0.9987, 0.6155], ["Ga", 0.1659, 0.3343, 0.6167], ["Ga", 0.3301, 0.6631, 0.6169], ["Ga", 0.3303, 0.1668, 0.6149], ["Ga", 0.4983, 0.4992, 0.6157], ["Ga", 0.6606, 0.8322, 0.6177], ["Ga", 0.4978, 0.9982, 0.6175], ["Ga", 0.6635, 0.3309, 0.6169], ["Ga", 0.8325, 0.6677, 0.6157], ["Ga", 0.8338, 0.1674, 0.6159], ["N", 0.1653, 0.6638, 0.6022], ["N", 0.3304, 0.9978, 0.6029], ["N", 0.1645, 0.1679, 0.602], ["N", 0.3317, 0.4993, 0.6022], ["N", 0.494, 0.8315, 0.6026], ["N", 0.4991, 0.3338, 0.6019], ["N", 0.6641, 0.6675, 0.6028], ["N", 0.8303, 0.9972, 0.6033], ["N", 0.665, 0.1644, 0.6027], ["N", 0.8313, 0.4979, 0.6034], ["N", 0.0005, 0.8335, 0.6014], ["N", 0.0009, 0.3334, 0.6016], ["Ga", 0.1668, 0.6664, 0.5595], ["Ga", 0.3329, 0.9991, 0.5598], ["Ga", 0.1664, 0.1673, 0.5592], ["Ga", 0.3328, 0.5, 0.5594], ["Ga", 0.4989, 0.8332, 0.5597], ["Ga", 0.5002, 0.3338, 0.5592], ["Ga", 0.6663, 0.6672, 0.5597], ["Ga", 0.8327, 0.9994, 0.5599], ["Ga", 0.6662, 0.1661, 0.5597], ["Ga", 0.8332, 0.4995, 0.5598], ["Ga", 0.0007, 0.8336, 0.5591], ["Ga", 0.0007, 0.3336, 0.5592], ["N", 0.0, 0.5, 0.5453], ["N", 0.1667, 0.8333, 0.5453], ["N", 0.0, 0.0, 0.5453], ["N", 0.1667, 0.3333, 0.5453], ["N", 0.3333, 0.6667, 0.5453], ["N", 0.3333, 0.1667, 0.5453], ["N", 0.5, 0.5, 0.5453], ["N", 0.6667, 0.8333, 0.5453], ["N", 0.5, 0.0, 0.5453], ["N", 0.6667, 0.3333, 0.5453], ["N", 0.8333, 0.6667, 0.5453], ["N", 0.8333, 0.1667, 0.5453], ["Ga", 0.0, 0.5, 0.5023], ["Ga", 0.1667, 0.8333, 0.5023], ["Ga", 0.0, 0.0, 0.5023], ["Ga", 0.1667, 0.3333, 0.5023], ["Ga", 0.3333, 0.6667, 0.5023], ["Ga", 0.3333, 0.1667, 0.5023], ["Ga", 0.5, 0.5, 0.5023], ["Ga", 0.6667, 0.8333, 0.5023], ["Ga", 0.5, 0.0, 0.5023], ["Ga", 0.6667, 0.3333, 0.5023], ["Ga", 0.8333, 0.6667, 0.5023], ["Ga", 0.8333, 0.1667, 0.5023], ["N", 0.1667, 0.6667, 0.4882], ["N", 0.3333, 1.0, 0.4882], ["N", 0.1667, 0.1667, 0.4882], ["N", 0.3333, 0.5, 0.4882], ["N", 0.5, 0.8333, 0.4882], ["N", 0.5, 0.3333, 0.4882], ["N", 0.6667, 0.6667, 0.4882], ["N", 0.8333, 1.0, 0.4882], ["N", 0.6667, 0.1667, 0.4882], ["N", 0.8333, 0.5, 0.4882], ["N", 0.0, 0.8333, 0.4882], ["N", 1.0, 0.3333, 0.4882], ["Ga", 0.1667, 0.6667, 0.4452], ["Ga", 0.3333, 1.0, 0.4452], ["Ga", 0.1667, 0.1667, 0.4452], ["Ga", 0.3333, 0.5, 0.4452], ["Ga", 0.5, 0.8333, 0.4452], ["Ga", 0.5, 0.3333, 0.4452], ["Ga", 0.6667, 0.6667, 0.4452], ["Ga", 0.8333, 1.0, 0.4452], ["Ga", 0.6667, 0.1667, 0.4452], ["Ga", 0.8333, 0.5, 0.4452], ["Ga", 0.0, 0.8333, 0.4452], ["Ga", 1.0, 0.3333, 0.4452], ["N", 0.0, 0.5, 0.4312], ["N", 0.1667, 0.8333, 0.4312], ["N", 0.0, 0.0, 0.4312], ["N", 0.1667, 0.3333, 0.4312], ["N", 0.3333, 0.6667, 0.4312], ["N", 0.3333, 0.1667, 0.4312], ["N", 0.5, 0.5, 0.4312], ["N", 0.6667, 0.8333, 0.4312], ["N", 0.5, 0.0, 0.4312], ["N", 0.6667, 0.3333, 0.4312], ["N", 0.8333, 0.6667, 0.4312], ["N", 0.8333, 0.1667, 0.4312], ["Ga", 0.0, 0.5, 0.3882], ["Ga", 0.1667, 0.8333, 0.3882], ["Ga", 0.0, 0.0, 0.3882], ["Ga", 0.1667, 0.3333, 0.3882], ["Ga", 0.3333, 0.6667, 0.3882], ["Ga", 0.3333, 0.1667, 0.3882], ["Ga", 0.5, 0.5, 0.3882], ["Ga", 0.6667, 0.8333, 0.3882], ["Ga", 0.5, 0.0, 0.3882], ["Ga", 0.6667, 0.3333, 0.3882], ["Ga", 0.8333, 0.6667, 0.3882], ["Ga", 0.8333, 0.1667, 0.3882], ["N", 0.1667, 0.6667, 0.3741], ["N", 0.3333, 1.0, 0.3741], ["N", 0.1667, 0.1667, 0.3741], ["N", 0.3333, 0.5, 0.3741], ["N", 0.5, 0.8333, 0.3741], ["N", 0.5, 0.3333, 0.3741], ["N", 0.6667, 0.6667, 0.3741], ["N", 0.8333, 1.0, 0.3741], ["N", 0.6667, 0.1667, 0.3741], ["N", 0.8333, 0.5, 0.3741], ["N", 0.0, 0.8333, 0.3741], ["N", 1.0, 0.3333, 0.3741], ["H", 0.3333, 1.0, 0.3517], ["H", 0.1667, 0.1667, 0.3517], ["H", 0.3333, 0.5, 0.3517], ["H", 0.5, 0.8333, 0.3517], ["H", 0.6667, 0.6667, 0.3517], ["H", 0.6667, 0.1667, 0.3517], ["H", 0.8333, 0.5, 0.3517], ["H", 0.0, 0.8333, 0.3517], ["H", 1.0, 0.3333, 0.3517], ["Ga", 0.0019, 0.5013, 0.0012], ["Ga", 0.1708, 0.8388, 0.9992], ["Ga", 0.0046, 0.0018, 0.0005], ["Ga", 0.1685, 0.3373, 0.9997], ["Ga", 0.334, 0.6691, 0.0001], ["Ga", 0.3372, 0.1703, 0.0003], ["Ga", 0.5022, 0.5019, 0.9993], ["Ga", 0.6646, 0.8306, 0.0011], ["Ga", 0.5006, 0.9979, 1.0], ["Ga", 0.6688, 0.3333, 0.0], ["Ga", 0.8376, 0.6708, 0.9996], ["Ga", 0.8387, 0.1659, 0.0003], ["N", 0.1681, 0.6712, 0.0139], ["N", 0.3371, 0.0041, 0.0142], ["N", 0.1704, 0.1721, 0.0142], ["N", 0.3351, 0.5024, 0.0136], ["N", 0.4994, 0.8324, 0.0151], ["N", 0.5037, 0.3364, 0.0138], ["N", 0.669, 0.6651, 0.0141], ["N", 0.8342, 0.9959, 0.0141], ["N", 0.6699, 0.1654, 0.013], ["N", 0.8351, 0.502, 0.0134], ["N", 0.0044, 0.8359, 0.0141], ["N", 0.0025, 0.3352, 0.0148], ["Ga", 0.1672, 0.6679, 0.0568], ["Ga", 0.3337, 0.0005, 0.0568], ["Ga", 0.1674, 0.1678, 0.0569], ["Ga", 0.3335, 0.5003, 0.0567], ["Ga", 0.4996, 0.8331, 0.0573], ["Ga", 0.5003, 0.3339, 0.0567], ["Ga", 0.6669, 0.666, 0.0568], ["Ga", 0.8335, 0.9992, 0.0569], ["Ga", 0.6669, 0.1661, 0.0565], ["Ga", 0.8335, 0.5006, 0.0567], ["Ga", 0.0008, 0.8337, 0.0568], ["Ga", 0.0007, 0.3335, 0.0572], ["N", 0.0, 0.5, 0.0711], ["N", 0.1667, 0.8333, 0.0711], ["N", 0.0, 0.0, 0.0711], ["N", 0.1667, 0.3333, 0.0711], ["N", 0.3333, 0.6667, 0.0711], ["N", 0.3333, 0.1667, 0.0711], ["N", 0.5, 0.5, 0.0711], ["N", 0.6667, 0.8333, 0.0711], ["N", 0.5, 0.0, 0.0711], ["N", 0.6667, 0.3333, 0.0711], ["N", 0.8333, 0.6667, 0.0711], ["N", 0.8333, 0.1667, 0.0711], ["Ga", 0.0, 0.5, 0.1141], ["Ga", 0.1667, 0.8333, 0.1141], ["Ga", 0.0, 0.0, 0.1141], ["Ga", 0.1667, 0.3333, 0.1141], ["Ga", 0.3333, 0.6667, 0.1141], ["Ga", 0.3333, 0.1667, 0.1141], ["Ga", 0.5, 0.5, 0.1141], ["Ga", 0.6667, 0.8333, 0.1141], ["Ga", 0.5, 0.0, 0.1141], ["Ga", 0.6667, 0.3333, 0.1141], ["Ga", 0.8333, 0.6667, 0.1141], ["Ga", 0.8333, 0.1667, 0.1141], ["N", 0.1667, 0.6667, 0.1282], ["N", 0.3333, 1.0, 0.1282], ["N", 0.1667, 0.1667, 0.1282], ["N", 0.3333, 0.5, 0.1282], ["N", 0.5, 0.8333, 0.1282], ["N", 0.5, 0.3333, 0.1282], ["N", 0.6667, 0.6667, 0.1282], ["N", 0.8333, 1.0, 0.1282], ["N", 0.6667, 0.1667, 0.1282], ["N", 0.8333, 0.5, 0.1282], ["N", 0.0, 0.8333, 0.1282], ["N", 1.0, 0.3333, 0.1282], ["Ga", 0.1667, 0.6667, 0.1712], ["Ga", 0.3333, 1.0, 0.1712], ["Ga", 0.1667, 0.1667, 0.1712], ["Ga", 0.3333, 0.5, 0.1712], ["Ga", 0.5, 0.8333, 0.1712], ["Ga", 0.5, 0.3333, 0.1712], ["Ga", 0.6667, 0.6667, 0.1712], ["Ga", 0.8333, 1.0, 0.1712], ["Ga", 0.6667, 0.1667, 0.1712], ["Ga", 0.8333, 0.5, 0.1712], ["Ga", 0.0, 0.8333, 0.1712], ["Ga", 1.0, 0.3333, 0.1712], ["N", 0.0, 0.5, 0.1852], ["N", 0.1667, 0.8333, 0.1852], ["N", 0.0, 0.0, 0.1852], ["N", 0.1667, 0.3333, 0.1852], ["N", 0.3333, 0.6667, 0.1852], ["N", 0.3333, 0.1667, 0.1852], ["N", 0.5, 0.5, 0.1852], ["N", 0.6667, 0.8333, 0.1852], ["N", 0.5, 0.0, 0.1852], ["N", 0.6667, 0.3333, 0.1852], ["N", 0.8333, 0.6667, 0.1852], ["N", 0.8333, 0.1667, 0.1852], ["Ga", 0.0, 0.5, 0.2282], ["Ga", 0.1667, 0.8333, 0.2282], ["Ga", 0.0, 0.0, 0.2282], ["Ga", 0.1667, 0.3333, 0.2282], ["Ga", 0.3333, 0.6667, 0.2282], ["Ga", 0.3333, 0.1667, 0.2282], ["Ga", 0.5, 0.5, 0.2282], ["Ga", 0.6667, 0.8333, 0.2282], ["Ga", 0.5, 0.0, 0.2282], ["Ga", 0.6667, 0.3333, 0.2282], ["Ga", 0.8333, 0.6667, 0.2282], ["Ga", 0.8333, 0.1667, 0.2282], ["N", 0.1667, 0.6667, 0.2423], ["N", 0.3333, 1.0, 0.2423], ["N", 0.1667, 0.1667, 0.2423], ["N", 0.3333, 0.5, 0.2423], ["N", 0.5, 0.8333, 0.2423], ["N", 0.5, 0.3333, 0.2423], ["N", 0.6667, 0.6667, 0.2423], ["N", 0.8333, 1.0, 0.2423], ["N", 0.6667, 0.1667, 0.2423], ["N", 0.8333, 0.5, 0.2423], ["N", 0.0, 0.8333, 0.2423], ["N", 1.0, 0.3333, 0.2423], ["H", 0.3333, 1.0, 0.2647], ["H", 0.1667, 0.1667, 0.2647], ["H", 0.3333, 0.5, 0.2647], ["H", 0.5, 0.8333, 0.2647], ["H", 0.6667, 0.6667, 0.2647], ["H", 0.6667, 0.1667, 0.2647], ["H", 0.8333, 0.5, 0.2647], ["H", 0.0, 0.8333, 0.2647], ["H", 1.0, 0.3333, 0.2647], ["Ti", 0.8882, 0.2443, 0.8826], ["O", 0.4771, 0.6621, 0.7032], ["Ti", 0.5098, 0.8339, 0.6857], ["O", 0.6696, 0.3476, 0.7845], ["O", 0.5273, 0.4291, 0.7451], ["O", 0.1201, 0.4984, 0.7061], ["Ti", 0.3604, 0.4991, 0.6816], ["Ti", 0.5318, 0.6762, 0.9339], ["Ti", 0.9147, 0.2659, 0.8051], ["O", 0.0007, 0.0484, 0.86], ["O", 0.1978, 0.9363, 0.8593], ["O", 0.5152, 0.5596, 0.8571], ["O", 0.846, 0.6972, 0.6549], ["O", 0.6345, 0.6734, 0.7818], ["O", 0.8426, 0.2819, 0.7107], ["O", 0.3394, 0.9886, 0.9132], ["Ti", 0.9162, 0.753, 0.8013], ["O", 0.8269, 0.6103, 0.763], ["O", 0.3157, 0.6432, 0.6589], ["O", 0.6217, 0.7923, 0.9622], ["O", 0.4907, 0.4399, 0.8078], ["O", 0.0615, 0.7098, 0.7086], ["O", 0.8658, 0.0552, 0.8077], ["O", 0.858, 0.7006, 0.9597], ["O", 0.02, 0.901, 0.9111], ["O", 0.8863, 0.8281, 0.835], ["O", 0.4142, 0.1774, 0.7719], ["O", 0.0281, 0.0019, 0.6559], ["Ti", 0.8573, 0.7104, 0.9213], ["O", 0.4536, 0.1732, 0.7127], ["O", 0.888, 0.8176, 0.7075], ["Ti", 0.0221, 0.0845, 0.7725], ["O", 0.4634, 0.7852, 0.9122], ["Ti", 0.7689, 0.4039, 0.8266], ["O", 0.8668, 0.0418, 0.7465], ["Ti", 0.6809, 0.3557, 0.9223], ["Ti", 0.3679, 0.349, 0.9302], ["O", 0.5795, 0.3025, 0.8466], ["Ti", 0.4808, 0.1626, 0.6728], ["O", 0.175, 0.6698, 0.9128], ["Ti", 0.2524, 0.0219, 0.7854], ["O", 0.8401, 0.526, 0.9159], ["O", 0.3831, 0.0086, 0.8103], ["La", 0.7238, 0.7946, 0.7364], ["O", 0.7512, 0.0664, 0.8646], ["La", 0.33, 0.6203, 0.8716], ["O", 0.5129, 0.3456, 0.91], ["O", 0.8885, 0.159, 0.9624], ["O", 0.6099, 0.0814, 0.7599], ["La", 0.5388, 0.0739, 0.8686], ["O", 0.2328, 0.9019, 0.7552], ["O", 0.6294, 0.8182, 0.834], ["Ti", 0.351, 0.8453, 0.9348], ["La", 0.9397, 0.4828, 0.7474], ["Ti", 0.3816, 0.2591, 0.7355], ["O", 0.8771, 0.263, 0.7647], ["Ti", 0.8017, 0.957, 0.8406], ["O", 0.7125, 0.1957, 0.8179], ["Ti", 0.7654, 0.124, 0.7352], ["O", 0.9387, 0.7013, 0.8784], ["O", 0.1687, 0.345, 0.9572], ["O", 0.2098, 0.1856, 0.9169], ["O", 0.1307, 0.647, 0.8537], ["O", 0.1953, 0.8704, 0.9586], ["Ti", 0.9843, 0.8245, 0.6765], ["Ti", 0.5626, 0.1518, 0.7893], ["Ti", 0.5273, 0.6404, 0.8176], ["O", 0.3402, 0.1792, 0.9595], ["O", 0.6687, 0.327, 0.9599], ["Ti", 0.0265, 0.166, 0.9415], ["O", 0.1716, 0.0038, 0.6994], ["O", 0.0472, 0.0276, 0.9605], ["O", 0.3515, 0.4973, 0.9137], ["O", 0.0985, 0.7976, 0.8051], ["O", 0.4755, 0.5007, 0.6561], ["Ti", 0.0239, 0.8932, 0.8702], ["O", 0.9993, 0.2794, 0.8455], ["O", 0.9358, 0.4418, 0.8043], ["O", 0.0204, 0.4947, 0.9611], ["O", 0.3326, 0.1704, 0.6557], ["O", 0.3281, 0.8155, 0.7006], ["O", 0.6408, 0.9525, 0.7125], ["O", 0.0285, 0.1833, 0.6997], ["O", 0.8687, 0.2004, 0.6551], ["Ti", 0.4685, 0.3859, 0.8457], ["O", 0.865, 0.4198, 0.8616], ["Ti", 0.2318, 0.8215, 0.8367], ["O", 0.3637, 0.6201, 0.818], ["Ti", 0.1518, 0.5178, 0.9373], ["O", 0.3913, 0.8487, 0.8534], ["O", 0.9462, 0.157, 0.9057], ["Ti", 0.9855, 0.3146, 0.6814], ["O", 0.7741, 0.5668, 0.8176], ["O", 0.4755, 0.9555, 0.9607], ["O", 0.0361, 0.424, 0.9009], ["O", 0.9369, 0.8864, 0.7744], ["O", 0.1849, 0.1391, 0.7525], ["Ti", 0.9981, 0.5685, 0.8849], ["Ti", 0.1548, 0.1567, 0.682], ["O", 0.6196, 0.8403, 0.6565], ["Ti", 0.6432, 0.5039, 0.7775], ["O", 0.6288, 0.3048, 0.6567], ["Ti", 0.1563, 0.6414, 0.6802], ["O", 0.3137, 0.3266, 0.7041], ["O", 0.3116, 0.659, 0.959], ["O", 0.4852, 0.4999, 0.9586], ["O", 0.1747, 0.3359, 0.6584], ["O", 0.0836, 0.2609, 0.7945], ["O", 0.1409, 0.0737, 0.8075], ["O", 0.1334, 0.7863, 0.6566], ["O", 0.4862, 0.0059, 0.6588], ["Ti", 0.109, 0.194, 0.8339], ["O", 0.6888, 0.6943, 0.9138], ["Ti", 0.214, 0.0255, 0.9354], ["Ti", 0.2181, 0.8805, 0.7166], ["O", 0.717, 0.2307, 0.9021], ["O", 0.0194, 0.4895, 0.6569], ["O", 0.2782, 0.2897, 0.8509]]}, "definitions": "The barrier for holes is the channel's valence edge less the insulator's, and that for electrons is the insulator's conduction edge less the channel's. By our own rule, the glass's valence edge passes over one filled level for every 20 anions, which in oxides usually puts it 0.2 to 0.7 eV under the highest, and with nitrogen can put it further. Its conduction edge passes over up to as many empty levels that are spread over fewer than ten atoms.", "run_times": ["r²SCAN and HSE06 on the channel's crystal (4 atoms): 11 s on 16 vCPUs (Intel Xeon).", "melt, quench and vibrations of the glass with PET-MAD, 6 runs (103 atoms): 2,881 to 3,139 s each on 4 vCPUs (AMD EPYC).", "r²SCAN relaxation of the glass in the DFT code, 6 runs (103 atoms): 162 to 531 s each on 16 vCPUs (AMD EPYC, Intel Xeon).", "levels of the glass in the DFT code, once with HSE06 and twice with dielectric-dependent PBE0, 6 runs (103 atoms): 287 to 853 s each on 16 vCPUs (AMD EPYC, Intel Xeon).", "melt and quench of the insulator on the channel with PET-MAD, 10 runs (286 atoms): 755 to 1,679 s each on 16 vCPUs (AMD EPYC, Intel Xeon).", "r²SCAN relaxation of the stack in the DFT code, 10 runs (376 atoms): 482 to 861 s each on 16 vCPUs (AMD EPYC, Intel Xeon)."]}